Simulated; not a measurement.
{"title": "On bare CoO(100), one Co atom takes 2 CF₃COO", "sort": "removal by an acid", "process": "A model of a step in thermal atomic layer etching. Materials and reagents are varied systematically, so this pair needn't be a known or workable etch.", "surface": "bare CoO(100). The reacting atom is one of the top Co atoms, chosen for its low coordination. It starts with 5 O as neighbours.", "notation": "Each energy is that of its equation's right side less the left, so it's negative where energy is released. What isn't in square brackets is a gas.", "series": [{"series": "On oxides, a metal atom takes 2 CF₃COO", "what_changes": "the surface", "here": "bare CoO(100)"}, {"series": "On the (100) face of a rock-salt oxide, a metal atom takes 2 CF₃COO", "what_changes": "the compound", "here": "CoO"}, {"series": "On bare CoO(100), one Co atom takes 2 of an anionic ligand", "what_changes": "the ligand", "here": "CF₃COO"}, {"series": "On bare CoO(100), one Co atom takes one CF₃COO after another", "what_changes": "their number", "here": 2}, {"series": "On oxides, a metal atom takes as many CF₃COO as its valence", "what_changes": "the surface", "here": "bare CoO(100)"}], "method": {"slab": "The slab was cut from the crystal, at r²SCAN+rVV10's lattice, as a stoichiometric and nonpolar one whose ending the learned potential PET-MAD chose. Both its sides were relaxed in r²SCAN+rVV10 before its lowest atoms were held. Its ions start in high spin, in an antiferromagnetic order. The searches for lower electronic states keep that order, and no Hubbard U is used. For this record DFT relaxed all but the 32 held atoms of the slab's 128 (Co₆₄O₆₄), in a periodic cell of 11.94 by 12.27 Å at 76° (1.42 nm²) that is 25 Å high.", "dft": "Plane-wave PAW DFT in our DFT code, with a cutoff of 570 eV (around which the plane waves fade out), the Γ point alone, Gaussian smearing of 0.02 eV and a dipole correction. Each gas is one molecule in a box, at the same cutoff. Structures were converged on r²SCAN+rVV10's own forces, to 0.03 eV/Å unless a doubt says otherwise, by our optimiser, in which a learned potential only chooses the next point. Each energy is then a single point with a search for lower electronic states, magnetic ones included. The values in HSE06-D3(BJ), rev-vdW-DF2 and RPBE are such single points on r²SCAN+rVV10's structures, and not those methods' own minima or saddles. RPBE has no dispersion term, so can put a state that dispersion binds, as it does a large adsorbed molecule, far too high.", "search": "Each changed surface was searched with the potential PET-MAD-S 1.6, learned from r²SCAN without spin, with D3(BJ) added, in 432 to 480 relaxations from random starts, short hot dynamics, ligands placed anew, hops of anions and hops of protons. That potential was shown Mg in place of Co, and Zn for the reacting atom. The lowest forms were then annealed and ranked again by a second learned potential, for further starts. Only forms in which every ligand is whole and bonded to the reacting atom, and no other metal atom has moved by over 1.6 Å, were counted. Those counts include a deeper search, from new starts and with more moves of anions, for the surface with 1 CF₃COO on its Co atom and 1 H on its O atoms, the surface with 2 CF₃COO on its Co atom and 2 H on its O atoms and the surface without its Co atom and with 2 H in its place. The vacancy was also searched without the limit on moves, which gained 0.1 eV at most. Molecules' shapes and spins were searched with the learned potential OrbMol-v2. DFT relaxed the lowest one or few of each, and its own lowest is given. A lower form may exist.", "crystal": "The bulk crystal is CoO in the space group Fm-3m, relaxed in r²SCAN+rVV10, with a 8×8×8 mesh of k-points. It starts as an antiferromagnet, and its largest moment in μB ends at 2.6 in HSE06-D3(BJ), 2.4 in RPBE, 2.4 in rev-vdW-DF2 and 2.5 in r²SCAN+rVV10."}, "known_errors": ["This sort missed our check against whether acetylacetone etches oxide powders continuously, a little or not at all, which tests only an order. Over 9 cases, the energy of an atom's whole removal from one flat face in r²SCAN+rVV10 put 7 of 20 like pairs (35%) in the measured order, where the mark was 75% and chance gives 50%. So these energies alone don't tell which oxides an acid etches. No other acid was tested. Split afterwards, 4 of 6 pairs of one valence were right, but only 3 of the other 14. The likely reason is that these energies lack the entropy of the gas that is used up, and so favour a metal that takes more ligands.", "A search with twice the effort and another seed led DFT to a form of one of the changed surfaces over 0.1 eV lower in 11 of 46 repeated cases (by up to 1.33 eV). Those repeats were made without any deeper search. On halides, slabs with 1.5 to 2.1 times the atoms changed 12 cases' energies by 0.076 eV on average (2.1% of their mean size), and by at most 0.22. VASP, on the same structures and where it found the same total moments, changed 26 cases' energies by 0.035 eV on average (1.3% of their mean size), and by at most 0.18. A finer k-mesh changed 24 cases' energies by 0.007 eV on average (0.2% of their mean size), and by at most 0.08.", "With two or more ligands on the atom, one search alone can miss a far lower form. ", "Molecules and crystals passed our check of the changes between like cases, against measured or tabulated enthalpies, which include the vibrations that these energies lack. r²SCAN+rVV10's mean errors, with their shares of the enthalpies' mean size, were 0.17 eV (5%) for 19 sublimations of halides, 0.10 eV (9%) for 13 gaseous dimers and adducts, 0.31 eV (33%) for 9 gas reactions that each exchange two to four F for Cl (half of it from InF₃ alone) and 0.33 eV (35%) for 4 reactions that form gaseous acetylacetonates. In the first two groups its values mostly lie above the enthalpies. On r²SCAN+rVV10's structures the four shares were 4, 8, 50 and 52% in HSE06-D3(BJ); 11, 10, 39 and 46% in rev-vdW-DF2; 43, 42, 41 and 53% in RPBE; 4, 5, 35 and 24% in ωB97M-V.", "Energies are electronic ones, extrapolated to no smearing, with no zero-point, thermal or entropy terms and no spin–orbit coupling. They hold for this slab and coverage, and the slab's size wasn't varied for this case.", "These are differences between minima. No barrier was calculated, nor any decomposition of the ligands, and each gas is the one written molecule, though some would condense or form larger ones."], "doubts": ["Some of these results are doubtful; see the notes after them."], "values": [{"quantity": "energy to take up the last ligand from its acid", "definition": "[the surface with 1 CF₃COO on its Co atom and 1 H on its O atoms] + CF₃COOH → [the surface with 2 CF₃COO on its Co atom and 2 H on its O atoms]", "eV": {"r²SCAN+rVV10": -1.56, "HSE06-D3(BJ)": -1.09, "rev-vdW-DF2": -1.96, "RPBE": -0.97}, "agreement": "The 3 methods with dispersion agree on the sign, and span 0.87 eV, or 56% of r²SCAN+rVV10's value. RPBE, without dispersion, has the same sign as r²SCAN+rVV10."}, {"quantity": "energy for the atom to leave with its ligands", "definition": "[the surface with 2 CF₃COO on its Co atom and 2 H on its O atoms] → [the surface without its Co atom and with 2 H in its place] + Co(CF₃COO)₂", "eV": {"r²SCAN+rVV10": 3.88, "HSE06-D3(BJ)": 3.46, "rev-vdW-DF2": 3.44, "RPBE": 1.28}, "agreement": "The 3 methods with dispersion agree on the sign, and span 0.44 eV, or 11% of r²SCAN+rVV10's value. RPBE, without dispersion, has the same sign as r²SCAN+rVV10."}, {"quantity": "energy of the whole removal from this site", "definition": "[the starting surface] + 2 CF₃COOH → [the surface without its Co atom and with 2 H in its place] + Co(CF₃COO)₂", "eV": {"r²SCAN+rVV10": 0.47, "HSE06-D3(BJ)": 0.7, "rev-vdW-DF2": 0.02, "RPBE": 0.04}, "agreement": "The 3 methods with dispersion agree on the sign, and span 0.68 eV, or 145% of r²SCAN+rVV10's value. RPBE, without dispersion, has the same sign as r²SCAN+rVV10."}, {"quantity": "energy of the whole removal from the bulk crystal", "definition": "[one Co atom's share of the bulk crystal] + 2 CF₃COOH → Co(CF₃COO)₂ + H₂O", "eV": {"r²SCAN+rVV10": 1.14, "HSE06-D3(BJ)": 1.0, "rev-vdW-DF2": 1.02, "RPBE": 0.23}, "agreement": "The 3 methods with dispersion agree on the sign, and span 0.14 eV, or 12% of r²SCAN+rVV10's value. RPBE, without dispersion, has the same sign as r²SCAN+rVV10."}], "notes": ["With 2 CF₃COO, a form with a ligand on a neighbouring atom may lie lower.", "In RPBE and rev-vdW-DF2 a slab has next to no gap where r²SCAN+rVV10 gives it one, so those values are less sure.", "HSE06-D3(BJ)'s values are less sure, since the program warned of the starting surface, the surface with 1 CF₃COO on its Co atom and 1 H on its O atoms, the surface with 2 CF₃COO on its Co atom and 2 H on its O atoms and the surface without its Co atom and with 2 H in its place (dispersion reference change).", "D3's coefficients for Co switch near these structures, by a step of about 0.08 eV for each such atom, so HSE06-D3(BJ)'s values, and any that build on them, are less sure."], "states": {"about": "All of these are r²SCAN+rVV10's, unless a key names another method. An atom's number is its place in the cell, and a bonded neighbour is any atom within about 1.3 times the sum of the covalent radii. Atoms' moments are Hirshfeld's. A slab's gap and edges are those of the whole thin slab at its k-points, surface states and underside included, so they aren't the material's own. Where a molecule has no bound empty level, its LUMO is a state of its box. The dipole is the whole cell's, and is positive where its positive end is on top. Numbers differ from state to state. Positions are those of the reacting atom, its ligands and their bonded neighbours, or of the atoms around a vacancy, with the vacuum along +z.", "each": [{"state": "the starting surface", "formula": "Co₆₄O₆₄", "bonded_neighbours_Å": {"Co55": "O103 2.09, O106 2.09, O81 2.10, O108 2.12, O105 2.12"}, "bonds_that_tie_it_to_the_surface_Å": {"Co55": [2.09, 2.09, 2.1, 2.12, 2.12]}, "bader_charges_e": {"Co55": 1.3}, "moments_muB": {"cell": 0.0, "Co55": 2.58, "sizes on the other Co": "2.53 to 2.58"}, "gap_eV": {"r²SCAN+rVV10": 1.05, "HSE06-D3(BJ)": 3.11}, "band_edges_from_the_vacuum_eV": {"r²SCAN+rVV10": {"highest_filled": -4.02, "lowest_empty": -2.96}, "HSE06-D3(BJ)": {"highest_filled": -5.07, "lowest_empty": -1.96}}, "dipole_e_Å": -0.01, "positions_Å": "Co55 2.99 6.04 12.30; O81 2.99 5.98 10.21; O103 1.49 7.51 12.33; O105 1.49 4.53 12.33; O106 4.48 7.51 12.33; O108 4.48 4.53 12.33"}, {"state": "the surface with 1 CF₃COO on its Co atom and 1 H on its O atoms", "formula": "Co₆₄C₂HO₆₆F₃", "other_starts_relaxed_by_dft_lie_higher_by_eV": [0.03, 0.08, 0.09], "bonded_neighbours_Å": {"Co55": "O108 2.05, O129 2.08, O105 2.09, O81 2.12, O106 2.22", "H136": "O103 0.97"}, "bonds_that_tie_it_to_the_surface_Å": {"Co55": [2.05, 2.09, 2.12, 2.22]}, "ligands'_bonds_to_metal_atoms_Å": ["CF₃COO: O129–Co55 2.08, O135–Co56 2.08"], "rise_from_its_starting_place_Å": 0.1, "bader_charges_e": {"Co55": 1.34, "O129": -1.25, "O135": -1.26, "sum over the ligands": -0.84}, "moments_muB": {"cell": 0.0, "Co55": 2.57, "sizes on the other Co": "2.53 to 2.58"}, "gap_eV": {"r²SCAN+rVV10": 1.04, "HSE06-D3(BJ)": 3.17}, "dipole_e_Å": -0.35}, {"state": "the surface with 2 CF₃COO on its Co atom and 2 H on its O atoms", "formula": "Co₆₄C₄H₂O₆₈F₆", "other_starts_relaxed_by_dft_lie_higher_by_eV": [0.03, 0.06, 0.23, 0.24], "bonded_neighbours_Å": {"Co55": "O108 1.93, O106 1.96, O129 1.97, O138 2.07", "H136": "O103 0.97", "H137": "O105 0.97"}, "bonds_that_tie_it_to_the_surface_Å": {"Co55": [1.93, 1.96]}, "ligands'_bonds_to_metal_atoms_Å": ["CF₃COO: O129–Co55 1.97, O135–Co56 2.04", "CF₃COO: O138–Co55 2.07, O144–Co61 2.12"], "rise_from_its_starting_place_Å": 1.1, "bader_charges_e": {"Co55": 1.25, "O129": -1.26, "O135": -1.23, "O138": -1.25, "O144": -1.25, "sum over the ligands": -1.62}, "moments_muB": {"cell": 0.0, "Co55": 2.49, "sizes on the other Co": "2.50 to 2.58"}, "gap_eV": {"r²SCAN+rVV10": 0.85, "HSE06-D3(BJ)": 3.17}, "band_edges_from_the_vacuum_eV": {"r²SCAN+rVV10": {"highest_filled": -4.73, "lowest_empty": -3.88}, "HSE06-D3(BJ)": {"highest_filled": -5.79, "lowest_empty": -2.62}}, "dipole_e_Å": -0.57, "positions_Å": "Co55 4.10 5.96 13.41; Co56 3.03 9.08 12.41; Co61 5.98 3.00 12.43; O103 1.12 7.44 12.42; O105 1.46 4.22 12.56; O106 4.60 7.54 12.35; O108 4.50 4.45 12.28; O129 2.70 6.54 14.67; C130 2.62 7.75 15.06; C131 2.09 7.90 16.51; F132 0.80 7.52 16.54; F133 2.77 7.11 17.35; F134 2.17 9.15 16.94; O135 2.86 8.78 14.42; H136 1.72 7.13 13.11; H137 1.56 4.78 13.34; O138 5.85 5.73 14.48; C139 6.44 4.62 14.69; C140 7.88 4.77 15.26; F141 8.50 5.89 14.80; F142 7.86 4.86 16.59; F143 8.66 3.72 14.93; O144 6.04 3.47 14.50"}, {"state": "CF₃COOH", "formula": "C₂HO₂F₃", "bonded_neighbours_Å": {"H1": "O2 0.97"}, "bader_charges_e": {"H1": 0.61, "O8": -1.18}}, {"state": "the surface without its Co atom and with 2 H in its place", "formula": "Co₆₃H₂O₆₄", "other_starts_relaxed_by_dft_lie_higher_by_eV": [0.19], "bonded_neighbours_Å": {"H128": "O105 0.97", "H129": "O104 0.97", "O105": "H128 0.97, Co59 2.07, Co49 2.09, Co25 2.14", "O80": "Co27 2.03, Co23 2.03, Co25 2.05, Co47 2.07, Co14 2.07", "O104": "H129 0.97, Co61 2.03, Co54 2.04, Co27 2.22", "O102": "Co52 2.01, Co55 2.03, Co50 2.05, Co14 2.11", "O107": "Co60 1.94, Co61 2.02, Co59 2.02, Co47 2.08", "Co55": "O102 2.03, O78 2.03, O99 2.03, O96 2.07", "Co61": "O111 2.00, O107 2.02, O104 2.03, O84 2.10", "Co50": "O103 2.00, O73 2.02, O98 2.05, O102 2.05"}, "moments_muB": {"cell": -3.0, "sizes on the other Co": "2.52 to 2.58"}, "gap_eV": {"r²SCAN+rVV10": 1.03, "HSE06-D3(BJ)": 3.08}, "dipole_e_Å": 0.06, "positions_Å": "Co50 -0.12 6.24 12.24; Co55 2.77 9.10 12.23; Co61 3.20 2.97 12.32; O80 2.99 5.97 10.12; O102 1.33 7.68 12.38; O104 1.61 4.23 12.49; O105 4.66 7.39 12.37; O107 4.70 4.32 12.35; H128 3.91 7.10 12.92; H129 1.80 4.95 13.10"}, {"state": "Co(CF₃COO)₂", "formula": "CoC₄O₄F₆", "other_starts_relaxed_by_dft_lie_higher_by_eV": [0.04], "bonded_neighbours_Å": {"Co1": "O2 2.01, O9 2.01, O15 2.01, O8 2.02, C10 2.31, C3 2.31"}, "bader_charges_e": {"Co1": 1.33, "O2": -1.19, "O8": -1.19, "O9": -1.19, "O15": -1.19}, "moments_muB": {"molecule": 3.0, "Co1": 2.66}, "homo_lumo_gap_eV": {"r²SCAN+rVV10": 2.32, "HSE06-D3(BJ)": 5.27}, "positions_Å": "Co1 10.20 9.92 8.48; O2 9.86 8.07 9.18; C3 8.65 8.41 9.27; C4 7.64 7.37 9.78; F5 8.08 6.81 10.91; F6 7.49 6.41 8.86; F7 6.45 7.92 10.02; O8 8.27 9.56 8.94; O9 11.14 10.68 6.87; C10 11.72 11.46 7.68; C11 12.68 12.52 7.13; F12 11.97 13.59 6.75; F13 13.35 12.06 6.08; F14 13.56 12.90 8.06; O15 11.49 11.40 8.92"}, {"state": "H₂O", "formula": "H₂O", "bonded_neighbours_Å": {"H1": "O2 0.96"}, "bader_charges_e": {"H1": 0.57, "O2": -1.14}}]}, "notes_on_the_results": {"doubts": ["In the surface with 2 CF₃COO on its Co atom and 2 H on its O atoms two Co atoms are only 2.39 Å apart, against 2.93 at the start, so they may have bonded.", "The relaxation of the surface without its Co atom and with 2 H in its place ran out of steps, with a largest force of 0.04 eV/Å."]}, "run_times": ["r²SCAN+rVV10 relaxation in our DFT code, with the learned potential PET-MAD choosing the steps, 18 runs (128 to 144 atoms): 1,036 to 9,910 s each on 16 vCPUs (AMD EPYC, Intel Xeon).", "r²SCAN+rVV10 single point in our DFT code, with a search for lower electronic states, 14 runs (128 to 144 atoms): 737 to 5,464 s each on 16 vCPUs (AMD EPYC, Intel Xeon, Intel Xeon 6975P-C).", "search for low forms with the learned potential PET-MAD and D3(BJ), 8 runs (129 to 144 atoms): 1,046 to 3,514 s each on 16 vCPUs (AMD EPYC, Intel Xeon).", "search for low forms with the learned potential PET-MAD and D3(BJ) (128 atoms): 2,340 s on 32 vCPUs (AMD EPYC).", "rev-vdW-DF2 single point in our DFT code, with a search for lower electronic states, 5 runs (128 to 144 atoms): 273 to 1,351 s each on 16 vCPUs (AMD EPYC, AMD EPYC 9755, Intel Xeon).", "RPBE single point in our DFT code, with a search for lower electronic states, 5 runs (128 to 144 atoms): 866 to 1,137 s each on 16 vCPUs (AMD EPYC, AMD EPYC 9755, Intel Xeon).", "HSE06-D3(BJ) single point in our DFT code, with a search for lower electronic states (128 atoms): 78 s on one H200.", "anneals by molecular dynamics, and relaxations with a learned potential, and not DFT, 4 runs (129 to 144 atoms): 85 to 157 s each on one shared H100.", "HSE06-D3(BJ) single point in our DFT code, with a search for lower electronic states, 2 runs (136 to 144 atoms): 104 to 243 s each on one H100.", "search for a molecule's low forms with the learned potential OrbMol-v2, 3 runs (3 to 15 atoms): 8 to 57 s each on 8 vCPUs (AMD EPYC).", "r²SCAN+rVV10 relaxation of a molecule in our DFT code, with the learned potential OrbMol-v2 choosing the steps, 4 runs (3 to 15 atoms): 14 to 534 s each on 16 vCPUs (AMD EPYC).", "r²SCAN+rVV10 single point of a molecule in our DFT code, with a search for lower electronic states, 2 runs (3 to 8 atoms): 32 to 38 s each on 8 vCPUs (AMD EPYC).", "rev-vdW-DF2 single point of a molecule in our DFT code, with a search for lower electronic states, 2 runs (3 to 8 atoms): 18 to 27 s each on 8 vCPUs (AMD EPYC).", "RPBE single point of a molecule in our DFT code, with a search for lower electronic states, 2 runs (3 to 8 atoms): 11 to 14 s each on 8 vCPUs (AMD EPYC).", "HSE06-D3(BJ) single point of a molecule in our DFT code, with a search for lower electronic states (8 atoms): 15 s on one H200.", "ωB97M-V single point of a molecule in our DFT code, with a search for lower electronic states (8 atoms): 19 s on one H200.", "HSE06-D3(BJ) single point in our DFT code, with a search for lower electronic states, 2 runs (129 atoms): 5,246 to 6,693 s each on 16 vCPUs (AMD EPYC).", "r²SCAN+rVV10 single point of a molecule in our DFT code, with a search for lower electronic states, 2 runs (15 atoms): 381 to 544 s each on 16 vCPUs (AMD EPYC 9755, Intel Xeon).", "rev-vdW-DF2 single point of a molecule in our DFT code, with a search for lower electronic states (15 atoms): 190 s on 16 vCPUs (Intel Xeon).", "RPBE single point of a molecule in our DFT code, with a search for lower electronic states (15 atoms): 103 s on 16 vCPUs (Intel Xeon).", "HSE06-D3(BJ) single point of a molecule in our DFT code, with a search for lower electronic states (15 atoms): 661 s on 16 vCPUs (AMD EPYC 9755).", "ωB97M-V single point of a molecule in our DFT code, with a search for lower electronic states (15 atoms): 1,001 s on 16 vCPUs (Intel Xeon 6975P-C).", "HSE06-D3(BJ) single point of a molecule in our DFT code, with a search for lower electronic states (3 atoms): 20 s on 8 vCPUs (AMD EPYC).", "ωB97M-V single point of a molecule in our DFT code, with a search for lower electronic states (3 atoms): 66 s on 8 vCPUs (AMD EPYC).", "r²SCAN+rVV10 single point of the bulk crystal in our DFT code, with a search for lower electronic states (4 atoms): 20 s on 16 vCPUs (AMD EPYC).", "rev-vdW-DF2 single point of the bulk crystal in our DFT code, with a search for lower electronic states (4 atoms): 9 s on 16 vCPUs (AMD EPYC).", "RPBE single point of the bulk crystal in our DFT code, with a search for lower electronic states (4 atoms): 10 s on 16 vCPUs (AMD EPYC).", "HSE06-D3(BJ) single point of the bulk crystal in our DFT code, with a search for lower electronic states (4 atoms): 21 s on one H200."]}